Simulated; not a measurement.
{"formula": "NaFeS2", "space_group": "C2/m", "property": "magnetocrystalline anisotropy and orbital moments", "method": {"name": "r²SCAN with spin–orbit coupling, in the projected form, by second variation", "program": "dft", "known_error": "On insulators with first-row d³ or high-spin d⁵ ions in our tests, it missed the measured anisotropy by up to 0.35 meV per magnetic atom. On eight of those in the DFT code, second variation missed by up to 0.13 meV, which was half of that crystal's measured value, and gave the wrong sign for one with a tiny anisotropy. r²SCAN has no unique form for spins that can tilt. On 60 random magnets with small cells, in the DFT code but with older PAW data and coarser k-meshes, the spin–orbit part in its multicollinear form, which we trust less, differed from the projected form's by a median of 21%, and had the other sign for 6. In the projected form, second variation came within 10% of self-consistent runs for 56 of the 58 of those that had both."}, "notes": ["An element's sites are numbered as they come in the structure.", "The remaining notes are on the crystal's structure and ground state.", "Another structure of this formula, one from our own calculations in space group P-1, lies 21 meV per atom below the crystal.", "Without a U, the gap in r²SCAN+rVV10 of a compound with moments on an open d shell can be several times too narrow.", "r²SCAN+rVV10 can choose the wrong magnetic order, or give one to a crystal that really has none."], "caution": "Some of these results are doubtful; see the notes after them.", "structure": {"cell": {"a": 11.972, "b": 5.321, "c": 6.045, "beta": 114.41}, "sites": [["Na", "4i", 0.1891, 0, 0.7576], ["Fe", "4g", 0, 0.2511, 0], ["S", "4i", 0.1394, 0, 0.2662], ["S", "4i", 0.4131, 0, 0.1781]], "relaxed_in": "r²SCAN+rVV10", "starting_structure": "a calculated one from the Materials Project"}, "values": {"anisotropy_constant_MJ_per_m3": 0.049, "anisotropy_energy_meV_per_magnetic_atom": 0.027, "easy_axis": "[0.28 0 1]", "hard_axis": "b", "direction_is_clear_of_the_known_error": false, "orbital_moments_μB": {"spins along [0.28 0 1]": {"Fe": 0.032}, "spins along [3 0 −1]": {"Fe": 0.032}}}, "ground_state": {"method": "r²SCAN+rVV10", "program": "dft", "energy_above_hull_meV_per_atom": 45, "magnetic_order": "antiferromagnetic"}, "notes_on_the_results": {"notes": ["In the calculated order, spins are opposed in all of the Fe–Fe pairs at 2.65 Å and in all at 2.67 Å. The real crystal's pattern can be another.", "Spin–orbit coupling is added to the collinear state by second variation. In r²SCAN the spin moments within atomic spheres are Fe ±3.19 μB. Without spin–orbit coupling, and on a rough k-mesh, the gap is about 1.4 eV.", "The easiest direction comes out as [0.28 0 1]. Spins along [3 0 −1] cost 0.0268 meV per magnetic atom more, and along b, the hardest, 0.0693. The barrier between the first two is K = 0.049 MJ/m³. K is less than semilocal functionals usually miss by in an insulator, so which direction is easier isn't settled.", "In meV per magnetic atom, the energy along [3 0 −1] less that along [0.28 0 1] is made of +0.0259 from spin–orbit coupling in second variation and +0.0009 from the dipolar fields between the atoms (without a sample's shape). Half the change in each element's spin–orbit energy is Na +0.0001, Fe +0.0167, S +0.0091. That splits what two elements cause together equally between them, and would add up to the first part if second order were exact.", "Orbital moments are means over a site's atoms, projected on orthogonalised (Löwdin) atomic orbitals, in second variation, and positive where parallel to the atom's spin.", "The dipolar part is summed over the spin density of the run without spin–orbit coupling. It leaves out each atom's field on itself, taking an atom to be all the points that lie nearest to it. With touching spheres as the atoms, it would be +0.0011 meV per magnetic atom, in place of +0.0009.", "In its projected form, r²SCAN sees the spin density only along the direction that is being tested, so a tilt of the spins away from that direction has no exchange field.", "The finest k-mesh has 240 points, with a smearing of 0.05 eV. The directions are compared by their free energies at that smearing. The PAW data and the cutoff, of 561 eV, are the defaults of the DFT code.", "The anisotropy is for 0 K, and includes the dipolar energy. We haven't tested the orbital moments against measurements. The anisotropy belongs to the distorted crystal, and can be quite different in space group I222, with which the relaxation began.", "The remaining notes are on the crystal's structure and ground state.", "The crystal's relaxation began in space group I222 with 8 atoms in the primitive cell, and didn't keep that symmetry."]}, "run_times": {"this_property": ["r²SCAN single point (16 atoms, 30 k-points, spin-polarised): 33 s on 4 vCPUs (Intel Xeon).", "NumPy and SciPy, dipolar sum over the spin density: 13 s on 4 vCPUs (Intel Xeon).", "r²SCAN single point with force-theorem magnetic anisotropy, continued from the converged state, 2 runs (16 atoms, 30 k-points, spin-polarised): 94 s and 5.0 min (240-point k-mesh for the non-self-consistent bands) on 4 vCPUs (Intel Xeon).", "Together these used 30 vCPU-minutes."]}}